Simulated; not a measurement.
{"formula": "Pb4Hf2Sb2O13", "space_group": "Imm2", "property": "effective masses", "method": {"name": "r²SCAN without spin–orbit coupling or phonons, as the bare bands' conductivity masses, averaged over each edge's carriers at 300 K", "program": "The DFT code and BoltzTraP2 26.3.1", "known_error": "In our tests against HSE06 with spin–orbit coupling, r²SCAN's mean masses were 8% off for the electrons of 12 semiconductors and 13% off for the holes of nine, which were mostly too light."}, "notes": ["A carrier's mass is the harmonic mean over directions.", "The distance to the next band is the least at one k-point, among the states within 0.1 eV of the edge.", "Spin–orbit coupling on its heavy atoms can change the masses markedly.", "Coordinates of k are in the reciprocal axes of the conventional cell.", "The remaining notes are on the crystal's structure and ground state.", "The gap in r²SCAN is typically 20 to 30% too narrow, by our tests.", "With spin–orbit coupling a gap in r²SCAN is usually too narrow, so it needn't be nearer the real one than the gap without."], "structure": {"cell": {"a": 7.527, "b": 7.56, "c": 10.646}, "sites": [["Pb", "4c", 0.2468, 0, 0], ["Pb", "4d", 0, 0.2513, 0.2533], ["Hf", "4d", 0, 0.2515, 0.7524], ["Sb", "4c", 0.2507, 0, 0.5022], ["O", "2a", 0, 0, 0.1311], ["O", "2a", 0, 0, 0.435], ["O", "2a", 0, 0, 0.8356], ["O", "2b", 0, 0.5, 0.0674], ["O", "2b", 0, 0.5, 0.6779], ["O", "8e", 0.2014, 0.3127, 0.8785], ["O", "8e", 0.2039, 0.1892, 0.626]], "relaxed_in": "r²SCAN", "starting_structure": "a calculated one from the Materials Project"}, "values": {"electron_mass_mₑ": 0.37, "electron_masses_by_direction_mₑ": {"along b": 0.33, "along c": 0.37, "along a": 0.41}, "electron_density_of_states_mass_mₑ": 0.36, "effective_density_of_conduction_states_at_300_K_per_cm3": 5.5e+18, "conduction_bottom_at": "Γ", "distance_to_the_next_conduction_band_eV": 1.79, "hole_mass_mₑ": 1.4, "hole_masses_by_direction_mₑ": {"along c": 1.1, "along b": 1.6, "along a": 1.6}, "hole_density_of_states_mass_mₑ": 1.6, "effective_density_of_valence_states_at_300_K_per_cm3": 4.9e+19, "valence_top_at": "zone-boundary point k = (0, 0, 1)", "distance_to_the_next_valence_band_eV": 0.09}, "ground_state": {"method": "r²SCAN", "program": "dft", "energy_above_hull_meV_per_atom": 0, "magnetic_order": "none"}, "run_times": {"this_property": ["r²SCAN single point with band energies, 6 runs (21 atoms, 3×3×3 k-mesh): from 11 s (bands at 38 k-points) to 82 s (bands at 320 k-points) on 16 vCPUs, summing to 3.4 min.", "BoltzTraP2, band interpolation and Boltzmann transport (21 atoms, 5 bands, 532 irreducible k-points): 19 s on 4 vCPUs (AMD EPYC).", "Together these used 56 vCPU-minutes."]}}